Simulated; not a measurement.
{"formula": "Bi3SeS3", "space_group": "P2_1/m", "property": "plasma frequency and Fermi velocity", "method": {"name": "r²SCAN+rVV10", "program": "The DFT code and BoltzTraP2 26.3.1", "known_error": "In our tests on 28 metals, its plasma frequencies missed the measured ones by 13% in the median and were mostly too high, most of all in the magnets Fe and FeSn, at 1.7 and 2.6 times the measured."}, "notes": ["BoltzTraP2 interpolated the bands from 2896 irreducible k-points. The sums over the Fermi surface are at 300 K, without spin–orbit coupling. The plasma frequency is Drude's, unscreened. All electrons are taken to have one mean free path λ, which isn't calculated. Correlations that make electrons heavier are left out."], "caution": "The crystal's structure or ground state is in some doubt; see the notes after the results.", "structure": {"cell": {"a": 8.922, "b": 3.893, "c": 11.351, "beta": 89.04}, "sites": [["Bi", "2e", 0.114, 0.25, 0.1417], ["Bi", "2e", 0.6402, 0.25, 0.1425], ["Bi", "2e", 0.6557, 0.25, 0.6092], ["Se", "2e", 0.6222, 0.25, 0.8742], ["S", "2e", 0.1235, 0.25, 0.8714], ["S", "2e", 0.1296, 0.25, 0.3771], ["S", "2e", 0.5877, 0.25, 0.3742]], "relaxed_in": "r²SCAN+rVV10", "starting_structure": "a calculated one from the Alexandria database"}, "values": {"plasma_frequency_eV": 3.94, "rms_fermi_velocity_1e5_m_per_s": 8.03, "resistivity_times_mean_free_path_1e-16_ohm_m2": 29.2, "lowest_plasma_frequency_eV": 0.82, "highest_plasma_frequency_eV": 5.43, "resistivity_times_mean_free_path_along_best_axis_1e-16_ohm_m2": 17.2, "resistivity_times_mean_free_path_along_worst_axis_1e-16_ohm_m2": 286}, "ground_state": {"method": "r²SCAN+rVV10", "program": "dft", "energy_above_hull_meV_per_atom": 123, "magnetic_order": "none"}, "notes_on_the_results": {"notes": ["The plasma frequency is 5.43 eV along a, 4.05 along b and 0.82 along c, with a root mean square of 3.94.", "The resistivity times λ is 17.2 × 10⁻¹⁶ Ω m² along a, 24.2 along b and 286 along c, with a harmonic mean of 29.2.", "The remaining notes are on the crystal's structure and ground state.", "Started from a learned potential's guess instead, DFT relaxes the crystal into another form, with space group P2_1/m and 26.60 Å³ per atom, which is 33 meV per atom lower, and which the energy above the hull doesn't count.", "Spin–orbit coupling takes the ground state's density of states at the Fermi level from 0.27 to 0.33 per eV per atom."]}, "run_times": {"this_property": ["r²SCAN+rVV10 single point with band energies, 10 runs (14 atoms, 120 k-points): from 16 s (bands at 59 k-points) to 77 s (bands at 1,448 k-points) on 16 vCPUs, summing to 6.9 min.", "BoltzTraP2, band interpolation and Boltzmann transport, 5 runs (14 atoms, 6 bands): from 4 s (59 irreducible k-points) to 44 s (2,896 irreducible k-points) on 4 vCPUs, summing to 72 s.", "Together these used 1.9 vCPU-hours."]}}